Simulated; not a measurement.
{"material": "amorphous Si₀.₅Y₀.₅O₁.₀₇N₀.₄₆ on GaN", "family": "amorphous insulators on GaN and silicon carbide", "design": {"channel": "GaN", "host": "Si", "guest": "Y", "share": 0.5, "nitrogen": 0.3}, "what": "band alignment of amorphous Si₀.₅Y₀.₅O₁.₀₇N₀.₄₆ on GaN(0001)", "method": "The line-up is the mean of 10 stacks in r²SCAN, and the insulator's edges are the median of 6 vibrating cells in dielectric-dependent PBE0. All were quenched with the learned potential PET-MAD. The channel's edges are HSE06's, with spin–orbit coupling. The code is our DFT code, but for the channel's lattice and spin–orbit shift and the permittivity, which are VASP's. The interfaces are abrupt, with no interlayer. A stack has a gap if r²SCAN gives it over 0.3 eV at its one k-point. The others are averaged in, and the barriers are unsound if they are the majority. The optical permittivity is from r²SCAN in VASP.", "check_against_measurements": {"summary": "Barriers for holes were compared with 18 photoemission values from three groups, mostly of simple oxides on GaN. A change of insulator within one group's values was 0.63 eV off, against 1.03 eV for predicting no change, but among the metal oxides alone it was hardly better than predicting no change. Barriers for electrons failed the same check (1.6 eV off, no better than no change), and oxynitrides, the interface's own dipole and the other properties are unchecked.", "properties": {"barrier for holes": {"bar": "missed, with an error in a change of 0.63 eV, where 0.5 was allowed and predicting no change gives 1.03", "least_change_taken_as_resolved": "0.65 eV"}}, "failed": {"barrier for electrons": "an error in a change of 1.63 eV, against a bar of 0.50 and 1.60 for predicting no change"}}, "known_limit": "Against 12 measured cases on GaN and SiC, ten of this method's conduction edges were within about 0.8 eV, as often high as low. MgO's was about 3 eV too low, and that of an oxide of Al and Ti 1.5 eV too high. So a change in the barrier for electrons between insulators was no better than predicting none.", "caveats": ["By our own rule, a cell is partly crystallised if its cations' strongest Bragg peak is over half a perfect crystal's. Glassy ones have 0.15 to 0.4 of it, and some lie between.", "The hybrid's gaps of these glasses can miss those of real films by about 2 eV either way. Silica's is 9.9 eV against a measured 8.9 (Afanas'ev and Stesmans, 2000), and MgO's barriers on GaN are 2.3 eV for holes and 0.1 for electrons, against a measured 1.2 and 2.8 (Supardan and colleagues, 2019)."], "against_photoemission": "This very pair wasn't compared. In the check's SiO₂ on GaN, the barrier for holes is within 0.1 eV of the median of 2 series of measurements (whose values span 1.2 eV). Nitrogen moves the valence edge, and this design may miss by another amount.", "percent_of_stacks_with_a_gap": 100.0, "channel_gap_ev": 3.154, "values": {"electron_barrier_ev": 2.069, "hole_barrier_ev": 0.078, "insulator_gap_ev": 5.302, "density_g_cm3": 3.996, "optical_permittivity": 3.573}, "standard_errors_of_sampling": {"electron_barrier_ev": 0.157, "hole_barrier_ev": 0.149, "insulator_gap_ev": 0.129, "density_g_cm3": 0.042, "optical_permittivity": 0.036}, "partly_crystallised_but_counted_with_the_rest": {"stacks": "0 of 10", "cells_of_the_glass": "0 of 6"}, "definitions": "The barrier for holes is the channel's valence edge less the insulator's, and that for electrons is the insulator's conduction edge less the channel's. By our own rule, the glass's valence edge passes over one filled level for every 20 anions, which in oxides usually puts it 0.2 to 0.7 eV under the highest, and with nitrogen can put it further. Its conduction edge passes over up to as many empty levels that are spread over fewer than ten atoms.", "run_times": ["r²SCAN and HSE06 on the channel's crystal in our DFT code (4 atoms): 11 s on 16 vCPUs (Intel Xeon).", "melt, quench and vibrations of the glass with PET-MAD, 6 runs (111 atoms): 2,288 to 2,747 s each on 4 vCPUs (AMD EPYC).", "r²SCAN relaxation of the glass in our DFT code, 6 runs (111 atoms): 110 to 552 s each on 16 vCPUs (AMD EPYC, Intel Xeon).", "levels of the glass in our DFT code, once with HSE06 and twice with dielectric-dependent PBE0, 6 runs (111 atoms): 171 to 619 s each on 16 vCPUs (AMD EPYC, Intel Xeon).", "melt and quench of the insulator on the channel with PET-MAD, 10 runs (292 atoms): 843 to 2,122 s each on 16 vCPUs (AMD EPYC, Intel Xeon).", "r²SCAN relaxation of the stack in our DFT code, 10 runs (382 atoms): 373 to 959 s each on 16 vCPUs (AMD EPYC, Intel Xeon)."]}